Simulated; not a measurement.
{"formula": "SrCaAu4Sn2", "space_group": "R-3m", "property": "orbital make-up of the electronic states", "method": {"name": "r²SCAN, with Löwdin's projections of the states", "program": "our DFT code", "known_error": "In our tests on 61 crystals, our DFT code and VASP agreed within 0.05 eV on a centre and 1 point on a share nine times in ten, but another choice of orbitals often changes a share by 10 to 60% of itself, and typically moves a centre by 0.1 eV, or by 0.3 for an early metal's d and 0.7 for a metal's p."}, "notes": ["Our DFT code projects the states on free atoms' orbitals, made orthogonal by Löwdin's method, and our own script averages over energy, so counts and shares are approximate.", "A shell's centre is the mean energy of the middle 80% of its filled states, over all its element's atoms, and its marks are the means around their 10% and 90% points. Its count includes its share of the bonds, so a formally empty shell has one too.", "Energies are from the Fermi level, and states are counted down to −12 eV, or −17 for Sn 5s and Sn 5p. A shell may have gaps between its marks, so its centre is a mean and needn't be a level. Weight in a distant band can pull a mark far out, and the centre too.", "Densities of states are of both spins, and are converged to about 5%, except beside narrow peaks and in dips. Those at the Fermi level are averaged over about 0.1 eV, so beside a steep edge they take in its tail.", "The rest of the states lies in shells that aren't named, such as most elements' outer s, or in no orbital, as between the atoms. Most metals' empty p shells aren't projected on, so their neighbours' counts and shares take in part of that weight.", "The empty d shells of Sr and Ca are projected on for the shares, and not for the counts.", "The d shells of Sr and Ca are wide enough to take in part of the neighbours' states, so their weight at the Fermi level can be too high.", "These states are calculated without spin–orbit coupling, which would split Au 5d and Sn 5p."], "structure": {"cell": {"a": 4.904, "c": 26.599}, "sites": [["Sr", "3a", 0, 0, 0], ["Ca", "3b", 0, 0, 0.5], ["Au", "6c", 0, 0, 0.1285], ["Au", "6c", 0, 0, 0.3909], ["Sn", "6c", 0, 0, 0.2447]], "relaxed_in": "r²SCAN", "starting_structure": "a calculated one from the Alexandria database"}, "values": {"filled_shells": {"Au 5d": {"electrons_per_atom": 9.8, "centre_eV": -4.56, "lower_mark_eV": -5.4, "upper_mark_eV": -3.5}, "Sn 5s": {"electrons_per_atom": 1.7, "centre_eV": -7.18, "lower_mark_eV": -9.0, "upper_mark_eV": -1.8}, "Sn 5p": {"electrons_per_atom": 3.2, "centre_eV": -3.04, "lower_mark_eV": -5.9, "upper_mark_eV": -0.4}}, "states_at_the_fermi_level_per_eV_per_atom": 0.35, "mean_states_per_eV_per_atom_in_ranges_from_the_fermi_level": {"−1.5 to 0 eV": 0.37, "−0.3 to 0 eV": 0.35, "0 to 0.3 eV": 0.34, "0 to 1.5 eV": 0.35}, "shares_at_the_fermi_level_percent": {"Sn 5p": 40, "Sr 4d": 16, "Au 5d": 10, "Ca 3d": 9, "Sn 5s": 2, "the rest": 22}, "states_at_the_fermi_level_per_eV_per_atom_of_its_element": {"Sr 4d": 0.45, "Ca 3d": 0.27, "Au 5d": 0.073, "Sn 5s": 0.033, "Sn 5p": 0.57}}, "ground_state": {"method": "r²SCAN", "program": "our DFT code", "energy_above_hull_meV_per_atom": 84, "magnetic_order": "none"}, "notes_on_the_results": {"notes": ["Within 1.5 eV of the Fermi level the density of states, per eV and atom and averaged over about 0.1 eV, is highest (0.44) at −1.30 eV. Within 1.5 eV of the Fermi level it is lowest (0.20) at the upper end of that range."]}, "run_times": {"this_property": ["Our DFT code, r²SCAN single point with density of states, 2 runs (8 atoms, 9×9×9 k-mesh, 16×16×16 k-mesh for the density of states): 28 s each on 16 vCPUs (AMD EPYC).", "Of these, the runs added for the analysis of the shells (methods run: r²SCAN) used 7.5 vCPU-minutes.", "Of these, the runs added for the analysis of the Fermi level (methods run: r²SCAN) used 7.5 vCPU-minutes.", "A calculation may also rest on runs that weren't added for it."]}}